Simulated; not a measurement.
{"formula": "Ca3Ga4Ge2", "space_group": "C2/m", "property": "electric field gradients and quadrupole couplings", "method": {"name": "r²SCAN", "program": "dft", "known_error": "In our tests on 74 crystals, 83 quadrupole couplings of various elements lay typically 10% from the measured ones, and within 25% four times in five, though small ones can be far off."}, "notes": ["The gradients are for atoms at rest. Vzz is the tensor's principal value of largest size. A coupling is the size of eQVzz/h, for the isotope's tabulated quadrupole moment Q (Stone, IAEA, INDC(NDS)-0833, 2021). A site's number counts its element's sites in the structure's order."], "caution": "Some of these results are doubtful; see the notes after them.", "values": {"sites": {"Ca1": {"Vzz_1e21_V_per_m2": -1.53, "asymmetry": 0.26, "isotope": "43Ca", "quadrupole_coupling_size_MHz": 1.51, "highest_NQR_line_MHz": 0.322}, "Ca2": {"Vzz_1e21_V_per_m2": 0.97, "asymmetry": 0.82, "isotope": "43Ca", "quadrupole_coupling_size_MHz": 0.954, "highest_NQR_line_MHz": 0.19}, "Ga1": {"Vzz_1e21_V_per_m2": -3.17, "asymmetry": 0.76, "Vzz_axis": "at 15° to its shortest bond (to Ga)", "isotope": "69Ga", "quadrupole_coupling_size_MHz": 13.1, "highest_NQR_line_MHz": 7.14}, "Ga2": {"Vzz_1e21_V_per_m2": -5.42, "asymmetry": 0.63, "Vzz_axis": "along b", "isotope": "69Ga", "quadrupole_coupling_size_MHz": 22.4, "highest_NQR_line_MHz": 11.9}, "Ge": {"Vzz_1e21_V_per_m2": -3.93, "asymmetry": 0.0, "isotope": "73Ge", "quadrupole_coupling_size_MHz": 18.6, "highest_NQR_line_MHz": 3.11}}}, "structure": {"cell": {"a": 11.487, "b": 4.191, "c": 8.483, "beta": 98.31}, "sites": [["Ca", "2a", 0, 0, 0], ["Ca", "4i", 0.3284, 0, 0.3366], ["Ga", "4i", 0.0316, 0, 0.3687], ["Ga", "4i", 0.2634, 0, 0.9354], ["Ge", "4i", 0.3802, 0, 0.7142]], "relaxed_in": "r²SCAN", "starting_structure": "a calculated one from the Alexandria database"}, "ground_state": {"method": "r²SCAN", "program": "dft", "energy_above_hull_meV_per_atom": 4, "magnetic_order": "none"}, "notes_on_the_results": {"notes": ["By Löwdin's projections, Ga1's p orbital along the axis of Vzz holds 0.79 electrons, and the two across it 0.78 each on average; Ga2's p orbital along the axis of Vzz holds 0.84 electrons, and the two across it 0.80 each on average. These counts move charge from anions to cations, so they compare only between sites with like neighbours, and to about 0.03 electron. In our tests an imbalance of under 0.2 electron followed the gradient poorly.", "At Ca1, Ca2 and Ge, a coarser mesh of k-points may change the gradient by up to a quarter, or by 0.04 × 10²¹ V/m² where it is small.", "Where the asymmetry is near 1, Vzz's sign and axis say little."]}, "run_times": {"this_property": ["r²SCAN single point with electric field gradients, 2 runs (9 atoms): 18 s (960 k-points) and 28 s (1,920 k-points) on 16 vCPUs (AMD EPYC).", "r²SCAN single point (9 atoms, 480 k-points): 12 s on 16 vCPUs (AMD EPYC).", "Together these used 15 vCPU-minutes."]}}